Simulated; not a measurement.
{"formula": "Gd3N2S", "space_group": "P-3m1", "property": "magnetic ground state among collinear orders", "method": {"name": "r²SCAN", "program": "dft", "known_error": "On compounds whose moments are Gd's in our tests, it told rightly whether a magnet has a net moment or is an antiferromagnet in 74 of 88, and gave a net moment to 14 of the 68 antiferromagnets. Its competing phases and elements may have used any of our builds. Put on one zero, their energies agreed within 0.13 meV per atom in nine of ten, but about one magnetic run in fifty ended in another state."}, "notes": ["The moments are spins alone, and a site's is that within a sphere whose radius is about 0.4 of its atom's shortest bond.", "A label such as Gd1 counts that element's sites, in the structure's order.", "r²SCAN can choose the wrong magnetic order in a metal."], "caution": "Some of these results are doubtful; see the notes after them.", "structure": {"cell": {"a": 3.614, "c": 9.218}, "sites": [["Gd", "1a", 0, 0, 0], ["Gd", "2d", "1/3", "2/3", 0.2965], ["N", "2d", "1/3", "2/3", 0.8402], ["S", "1b", 0, 0, 0.5]], "relaxed_in": "r²SCAN", "starting_structure": "a calculated one from the Open Quantum Materials Database"}, "values": {"magnetic_order": "ferrimagnetic", "kind_of_order_is_decided_in_this_method": false, "net_moment_μB_per_formula_unit": 7.11, "magnetisation_T": 0.79, "site_moments_μB": {"Gd1": 6.97, "Gd2": [6.94, -6.94], "N": [0.02, -0.14]}, "spin_polarisation_at_fermi_level_percent": -2, "list_of_orders": [{"order": "the ground state's order (spins opposed in half of the Gd1–Gd2 pairs at 3.43 Å, all of the Gd2–Gd2 pairs at 4.31 Å, half of the Gd1–Gd2 pairs at 4.99 Å and all of the Gd2–Gd2 pairs at 5.62 Å)", "energy_meV_per_magnetic_atom": -3.7}, {"order": "spins opposed in none of the Gd1–Gd2 pairs at 3.43 Å, all of the Gd2–Gd2 pairs at 4.31 Å, none of the Gd1–Gd2 pairs at 4.99 Å and all of the Gd2–Gd2 pairs at 5.62 Å", "energy_meV_per_magnetic_atom": -2.7}, {"order": "spins opposed in 2/3 of the Gd1–Gd2 pairs at 3.43 Å, 1/3 of the Gd2–Gd2 pairs at 4.31 Å, none of the Gd1–Gd2 pairs at 4.99 Å and all of the Gd2–Gd2 pairs at 5.62 Å", "energy_meV_per_magnetic_atom": -0.4}, {"order": "parallel spins", "energy_meV_per_magnetic_atom": 0}, {"order": "spins opposed in 1/3 of the Gd1–Gd2 pairs at 3.43 Å, 1/3 of the Gd2–Gd2 pairs at 4.31 Å, all of the Gd1–Gd2 pairs at 4.99 Å and all of the Gd2–Gd2 pairs at 5.62 Å", "energy_meV_per_magnetic_atom": 1.2}]}, "ground_state": {"method": "r²SCAN", "program": "dft", "energy_above_hull_meV_per_atom": 0}, "notes_on_the_results": {"notes": ["By their coarse meshes of k-points, the list's energies can be several meV off.", "The polarisation is averaged over about 0.1 eV, and is negative since it favours the minority spin.", "The magnetic order is undecided, since the lowest states are too close to rank with confidence. One of them has opposed spins and no net moment, and the values are for another. Spins are opposed in half of the Gd1–Gd2 pairs at 3.44 Å and in none of the Gd1–Gd1 pairs at 3.61 Å. The pairs that N or S bridges at over 140° are Gd–N–Gd at 4.99 Å (176°), half opposed; and Gd–S–Gd at 5.61 Å (180°), all opposed.", "This is the lowest state found from ten collinear starts. The list's distances and energies, per Gd, are from rougher runs with fewer k-points, on the structure relaxed from parallel spins. With the two compared states relaxed and with the full k-points, this state lies 6.2 meV per Gd below parallel spins. The list leaves out further states, from +2.3 up."]}}